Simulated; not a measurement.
{"formula": "Mn3Pt4Zn", "space_group": "Pmmm", "property": "Bader charges", "method": {"name": "r²SCAN, with Bader's analysis of the density", "program": "our DFT code", "known_error": "In our tests on over 100 crystals, our DFT code's and VASP's mean charges of an element differed by 0.01 e in the median, and by about 0.3 e at most, in perchlorates, where our DFT code's match a calculation with all the electrons."}, "notes": ["Sites are numbered by element in the order of the structure's list, and are given only where an element's atoms differ by 0.05 e or more.", "A Bader charge is not an oxidation state: in a salt it's usually smaller, and in an alloy it also counts how the atoms share the space.", "Our own script averages the atoms' charges, and gives any maximum of the density on a bond between two like atoms of a non-metal or metalloid to those atoms.", "Electrons between the atoms, as in an electride, count as an atom's unless the density has a maximum there.", "The values leave out spin–orbit coupling.", "The remaining notes are on the crystal's structure and ground state.", "r²SCAN can give a metal moments that are too large, or that the real one lacks, and can choose the wrong order.", "r²SCAN's large moments on Mn made several metals' volumes over 5% too large in our tests."], "structure": {"cell": {"a": 3.614, "b": 4.029, "c": 8.029}, "sites": [["Mn", "1a", 0, 0, 0], ["Mn", "2r", 0, 0.5, 0.2493], ["Pt", "1f", 0.5, 0.5, 0], ["Pt", "1h", 0.5, 0.5, 0.5], ["Pt", "2s", 0.5, 0, 0.2495], ["Zn", "1c", 0, 0, 0.5]], "relaxed_in": "r²SCAN", "starting_structure": "a calculated one from the Alexandria database"}, "values": {"mean_charges_e": {"Mn": 0.99, "Pt": -0.89, "Zn": 0.58}, "charges_of_unlike_sites_e": {"Pt1": -0.96, "Pt2": -0.81, "Pt3": -0.89}, "mean_basin_volumes_Å3": {"Mn": 10.1, "Pt": 19.0, "Zn": 10.7}}, "ground_state": {"method": "r²SCAN", "program": "our DFT code", "energy_above_hull_meV_per_atom": 12, "magnetic_order": "ferrimagnetic"}, "run_times": {"this_property": ["Our DFT code, r²SCAN single point with Bader charges (8 atoms, 720 k-points, spin-polarised): 24 s on 16 vCPUs (AMD EPYC)."]}}